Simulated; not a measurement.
{"formula": "La2NiAuZn", "space_group": "P2_1/m", "property": "Bader charges", "method": {"name": "r²SCAN, with Bader's analysis of the density", "program": "our DFT code", "known_error": "In our tests on over 100 crystals, our DFT code's and VASP's mean charges of an element differed by 0.01 e in the median, and by about 0.3 e at most, in perchlorates, where our DFT code's match a calculation with all the electrons."}, "notes": ["Sites are numbered by element in the order of the structure's list, and are given only where an element's atoms differ by 0.05 e or more.", "A Bader charge is not an oxidation state: in a salt it's usually smaller, and in an alloy it also counts how the atoms share the space.", "Our own script averages the atoms' charges, and gives any maximum of the density on a bond between two like atoms of a non-metal or metalloid to those atoms.", "Electrons between the atoms, as in an electride, count as an atom's unless the density has a maximum there.", "The values leave out spin–orbit coupling."], "values": {"mean_charges_e": {"La": 1.32, "Ni": -0.98, "Au": -1.5, "Zn": -0.16}, "charges_of_unlike_sites_e": {"La1": 1.29, "La2": 1.35}, "mean_basin_volumes_Å3": {"La": 23.5, "Ni": 18.9, "Au": 31.0, "Zn": 18.0}}, "structure": {"cell": {"a": 7.461, "b": 4.501, "c": 7.391, "beta": 112.13}, "sites": [["La", "2e", 0.0407, 0.25, 0.2102], ["La", "2e", 0.6473, 0.25, 0.3717], ["Ni", "2e", 0.0745, 0.25, 0.5905], ["Au", "2e", 0.6553, 0.25, 0.8347], ["Zn", "2e", 0.3229, 0.25, 0.9317]], "relaxed_in": "r²SCAN", "starting_structure": "a calculated one from the Alexandria database"}, "ground_state": {"method": "r²SCAN", "program": "our DFT code", "energy_above_hull_meV_per_atom": 25, "magnetic_order": "none"}, "run_times": {"this_property": ["Our DFT code, r²SCAN single point with Bader charges (10 atoms, 384 k-points): 26 s on 16 vCPUs (AMD EPYC)."]}}